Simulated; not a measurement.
{"title": "Selective deposition: a molecule's loss from a full layer of Hacac [acetylacetone (enol)] on Cu₂O(100) with 5.6 bridging OH per nm² (a model of copper's native oxide), by H₂ [hydrogen]", "notation": "A star marks what is bound to the surface. Where an atom or a bond is called the face's, it may be the layer's.", "scope": "Only a few sorts of loss were searched, and “the by-product” is whatever leaves the layer. No other isomer of what leaves was searched.", "series": [{"series": "Selective deposition: a molecule's loss from a layer of Hacac [acetylacetone (enol)] on each surface, by H₂ [hydrogen]", "what_changes": "the surface"}, {"series": "Selective deposition: a molecule's loss from a layer of each inhibitor on Cu₂O(100) with 5.6 bridging OH per nm² (a model of copper's native oxide), by H₂ [hydrogen]", "what_changes": "the inhibitor"}, {"series": "Selective deposition: a molecule's loss from a layer of Hacac [acetylacetone (enol)] on Cu₂O(100) with 5.6 bridging OH per nm² (a model of copper's native oxide), by each co-reactant", "what_changes": "the co-reactant"}], "method": {"slab": "The slab was cut from the bulk crystal, with 4 planes of Cu, and an H on each outer O of both sides, so that every Cu is Cu(I) with two bonds. The whole slab was relaxed, and its lower half then held. Three anneals of 1.5 ps from 550 K in r²SCAN+rVV10 found no lower form. It carries a layer of C₅H₇O₂ from Hacac, held by O–Cu bonds, in place of some of the face's OH (Hacac + OH* → C₅H₇O₂* + H₂O), with 4 in the cell, or 2.8 per nm². Learned potentials proposed that packing, and it's full by our own criterion. For each sort of loss up to three molecules were tried, from the half that the potential finds better held (or the nearest pairs, for a disulfide), and the easiest is given. A weaker one may go sooner, and the last ones later. For this record DFT relaxed all but the 56 held atoms of the slab's 168 (Cu₆₄C₂₀H₄₀O₄₄), in a periodic cell of 11.96 by 11.96 Å at 90° (1.43 nm²) that is 30 Å high.", "dft": "Plane-wave PAW DFT, with a cutoff of 540 eV (around which the plane waves fade out), the Γ point alone, Gaussian smearing of 0.01 eV and a dipole correction. Each gas is one molecule in a box, at the same cutoff. Structures were converged on r²SCAN+rVV10's own forces, to 0.03 eV/Å unless a doubt says otherwise, by our optimiser, in which a learned potential only chooses the next point. Each energy is then a single point with a search for lower electronic states, magnetic ones included. The values in HSE06-D3(BJ), optB88-vdW and rev-vdW-DF2 are such single points on r²SCAN+rVV10's structures, and not those methods' own minima or saddles. ωB97M-V was run only where r²SCAN+rVV10 gives the slab a gap of over 1.2 eV in all the states concerned.", "search_for_poses": "The bound state is the lowest unreacted one that the searches for reactions met, so only places near the reacting sites were tried.", "search_for_reactions": "The sorts of reaction were chosen by rule, from the molecule's groups and the face's sites. Each was searched with the potential PET-MAD (PET-MAD-S 1.6, learned from r²SCAN without spin), with D3(BJ) added, from many docked starts at a few sites of each kind, by climbing from half-made bonds and by driving them. DFT followed the likeliest paths of the likeliest sorts, going by their tops and by how firmly their products are held. A product is its own path's, and a lower one may lie at another site. A saddle has a negative curvature in DFT, and was followed down on both sides. No barrier was searched for between the gas, the bound state and a path's own start. A lower path, or another reaction altogether, may exist.", "warnings": "The optimiser's points go through the program's interface for dynamics, which can warn of a trajectory's energy whenever the search jumps to an unrelated structure. A real change of electronic state at a given structure shows against its single point, and is then listed as a doubt.", "states": "All of these are r²SCAN+rVV10's, unless a key names another method. An atom's number is its place in the cell, and a bonded neighbour is any atom within about 1.3 times the sum of the covalent radii, which at a saddle can be a mere contact. Energies count from the surface before the step, with any arriving gas far away. An imaginary wavenumber is from DFT's curvature along a direction that the optimiser's model gave, so its size is a lower limit. A slab's gap and edges are those of the whole thin slab at its k-points, surface states and underside included, so they aren't the material's own. Where a molecule has no bound empty level, its LUMO is a state of its box. The dipole is the whole cell's, and is positive where its positive end is on top. Lists of vibrations hold the other atoms still, and so can give a smaller imaginary one. Positions are those of the molecule and the atoms that hold it, with the vacuum along +z."}, "known_errors": ["This method's transition states missed our check against measurements: r²SCAN+rVV10 put 18 of 19, mostly of small molecules on silicon and metals, lower against the gas than experiments do, and was off by 0.38 eV on average (76% of their mean size, or 3.7 decades in a rate at 250 °C), and rev-vdW-DF2 by 0.30 eV (59%). A second check judged r²SCAN+rVV10's mean errors by pass marks that we fixed beforehand. Its measurements are mostly of small molecules, and its desorptions mostly of weakly bound ones, near 200 K. The 55 free-energy barriers to desorption from metals were 22% off, mostly too high, which passes, but is no better than guessing one value for all (rev-vdW-DF2 was 30% off, mostly too low, and misses). Without Au and Ag r²SCAN+rVV10's error is 32%, which would miss. The 31 on bare oxides and graphite were 18% off, which passes (rev-vdW-DF2 was 29% off, and misses). The 20 prefactors of desorption were 1.5 decades off, mostly too high, which only just passes, but is no better than guessing one value for all. The 16 free-energy barriers to a first reaction on metals were 26% off, mostly too low, which misses (rev-vdW-DF2 was 26% off, mostly too low, and misses). The 14 free-energy barriers to a layer's decomposition on metals were 51% off, mostly too high, which misses, and is no better than guessing one value for all (rev-vdW-DF2 was 50% off, and misses). The worst was four times too high, in a perfect layer that left its fragments no free site, and 3 more layers gave no value. The 10 chances that a precursor reacts at a collision were 4.2 decades off, too high in 8, which misses, and is no better than guessing one value for all (rev-vdW-DF2 was 4.0 decades off, too high in 8, and misses). About half of those references are our estimates from the dose that saturates a face, whereas the calculation is for its best site. The 12 chances that H₂ or CH₄ reacts at a collision with a metal were 1.6 decades off, too high in 12, which passes (rev-vdW-DF2 was 1.0 decades off, too high in 10, and passes). The 43 full layers' densities were 27% off, which misses. On metals the outcome was right for 42 of 43 molecules that react on heating, and 18 of 27 that leave whole, which misses. Another 5 of its slowest cases hadn't ended. No rate was checked for a precursor of Mo, Ru or Hf, on a native oxide, or for any precursor on a layer.", "Outside the rates, energies are electronic ones, extrapolated to no smearing, with no zero-point, thermal or entropy terms and no spin–orbit coupling. They hold for this slab and coverage, and the slab's size wasn't varied for this case.", "The layer is one small, perfect patch, and its neighbours' rearranging adds noise to every energy. A molecule beside a gap, a step or an earlier loss may go much sooner. One that has made further bonds to the face or to its neighbours, which this layer leaves out, may go much later.", "These are calculated steps on ideal slabs, and no forecast of whether or where a film grows, even where the methods agree. A rule that we built on such steps called 22 of 50 published cases of selective deposition rightly (44%), where always saying “no selectivity” gets 25."], "doubts": ["A real native oxide is disordered, can have Cu(II) at its top, and has the metal beneath it. This slab has none of those, and no Cu that lacks a bond."], "binding": {"value": {"quantity": "adsorption energy, which is negative where it binds. With its sign turned it's the barrier to desorption, if none lies in the way of adsorption", "eV": {"r²SCAN+rVV10": -0.03, "HSE06-D3(BJ)": -0.06, "optB88-vdW": -0.07, "rev-vdW-DF2": -0.04}, "agreement": "The slab's 4 methods with dispersion agree on the sign, and span 0.04 eV."}, "held_by": "no bond or hydrogen bond, going by distances", "shortest_distances_Å": {"its H to the face's H": 2.59}, "states": {"the surface alone": {"bonded_neighbours_Å": {"H124": "C118 1.09", "H137": "C130 1.08"}, "bader_charges_e": {"H124": 0.0, "H137": 0.0}, "gap_eV": {"r²SCAN+rVV10": 1.07, "HSE06-D3(BJ)": 2.17}, "band_edges_from_the_vacuum_eV": {"r²SCAN+rVV10": {"highest_filled": -2.98, "lowest_empty": -1.91}, "HSE06-D3(BJ)": {"highest_filled": -3.66, "lowest_empty": -1.49}}, "dipole_e_Å": 0.93}, "the free molecule": {"bonded_neighbours_Å": {"H169": "H170 0.74", "H170": "H169 0.74"}, "bader_charges_e": {"H169": 0.0, "H170": 0.0}, "homo_lumo_gap_eV": {"r²SCAN+rVV10": 10.91, "HSE06-D3(BJ)": 11.49}}, "the bound molecule": {"bonded_neighbours_Å": {"H124": "C118 1.09", "H137": "C130 1.08", "H169": "H170 0.74", "H170": "H169 0.74"}, "bader_charges_e": {"H124": 0.0, "H137": 0.0, "H169": -0.01, "H170": 0.01, "sum over the atoms from the gas": 0.0}, "gap_eV": {"r²SCAN+rVV10": 1.07, "HSE06-D3(BJ)": 2.18}, "dipole_e_Å": 0.93}}, "vibrations": {"method": "r²SCAN+rVV10, harmonic, with imaginary wavenumbers written as negative", "moving_atoms": "H2", "zero_point_energy_less_the_reactants_eV": 0.04, "wavenumbers_per_cm": [4400, 194, 144, 124, 110, 80]}, "positions_Å": "C118 6.44 7.29 16.82; H124 6.46 7.19 17.90; C130 2.92 6.54 17.33; H137 2.91 6.20 18.36; H169 5.48 4.92 19.75; H170 5.26 5.23 19.11"}, "reactions": [{"sort": "the group's replacement by the co-reactant", "equation": "C₅H₇O₂* + H₂ → Hacac + H*", "reacting_bonds": {"where_the_path's_search_began": "at a Cu atom bonded to three O, for the first molecule that was tried", "bonds_to_form": ["H170–O129", "H169–Cu81"], "bonds_to_break": ["H169–H170"], "bonds_free_to_break_or_stay": ["O129–Cu81", "O133–Cu81", "O133–Cu89"]}, "outcome": "One saddle was found on the path.", "values": [{"quantity": "barrier, from the bound molecule to the highest saddle", "eV": {"r²SCAN+rVV10": 1.02, "HSE06-D3(BJ)": 1.0, "optB88-vdW": 1.04, "rev-vdW-DF2": 0.97}, "agreement": "The slab's 4 methods with dispersion span 0.07 eV, or 7% of r²SCAN+rVV10's value."}, {"quantity": "energy of the highest saddle, from the reactants apart", "eV": {"r²SCAN+rVV10": 0.98, "HSE06-D3(BJ)": 0.95, "optB88-vdW": 0.98, "rev-vdW-DF2": 0.92}, "agreement": "The slab's 4 methods with dispersion agree on the sign, and span 0.06 eV, or 6% of r²SCAN+rVV10's value."}, {"quantity": "reaction energy with all the products on the surface, from the reactants apart", "eV": {"r²SCAN+rVV10": -0.19, "HSE06-D3(BJ)": -0.15, "optB88-vdW": -0.05, "rev-vdW-DF2": -0.13}, "agreement": "The slab's 4 methods with dispersion agree on the sign, and span 0.14 eV, or 74% of r²SCAN+rVV10's value."}, {"quantity": "reaction energy with the by-product in the gas, from the reactants apart", "eV": {"r²SCAN+rVV10": 0.47, "HSE06-D3(BJ)": 0.48, "optB88-vdW": 0.7, "rev-vdW-DF2": 0.35}, "agreement": "The slab's 4 methods with dispersion agree on the sign, and span 0.35 eV, or 74% of r²SCAN+rVV10's value."}, {"quantity": "desorption energy of the by-product, which includes the surface's relaxation afterwards, with no barrier searched for", "eV": {"r²SCAN+rVV10": 0.66, "HSE06-D3(BJ)": 0.63, "optB88-vdW": 0.75, "rev-vdW-DF2": 0.48}, "agreement": "The slab's 4 methods with dispersion agree on the sign, and span 0.27 eV, or 41% of r²SCAN+rVV10's value."}], "states": [{"state": "the path's start", "is": "a minimum", "energy_eV": 0.33, "lengths_Å": {"H170–O129": 2.99, "H169–Cu81": 2.38, "H169–H170": 0.75, "O129–Cu81": 2.28, "O133–Cu81": 1.94, "O133–Cu89": 1.87}}, {"state": "the saddle", "is": "a saddle", "energy_eV": 0.98, "lengths_Å": {"H170–O129": 1.35, "H169–Cu81": 1.51, "H169–H170": 0.99, "O129–Cu81": 2.9, "O133–Cu81": 3.57, "O133–Cu89": 1.82}, "angles_deg": {"H169–H170–O129": 169, "Cu81–O129–H170": 27, "H170–H169–Cu81": 90, "O129–Cu81–H169": 53, "O133–Cu81–H169": 21}, "imaginary_wavenumber_per_cm": 730, "bonded_neighbours_Å": {"Cu81": "H169 1.51, H170 1.81, O74 1.85, Cu57 2.76, Cu90 2.80", "Cu89": "O133 1.82, O76 1.82, Cu83 2.59, Cu88 2.83", "O129": "C128 1.28", "O133": "C131 1.27, Cu89 1.82", "H169": "H170 0.99, Cu81 1.51", "H170": "H169 0.99, Cu81 1.81"}, "bader_charges_e": {"Cu81": 0.45, "Cu89": 0.65, "O129": -1.19, "O133": -1.22, "H169": -0.28, "H170": 0.38}, "gap_eV": {"r²SCAN+rVV10": 1.09, "HSE06-D3(BJ)": 2.28}, "dipole_e_Å": 0.85, "other_bonds_since_the_reactants": "Cu57–Cu89 and Cu65–Cu89 parted"}, {"state": "the path's end", "is": "a minimum", "energy_eV": -0.19, "lengths_Å": {"H170–O129": 1.02, "H169–Cu81": 1.55, "H169–H170": 2.53, "O129–Cu81": 3.27, "O133–Cu81": 3.69, "O133–Cu89": 2.41}, "bonded_neighbours_Å": {"Cu81": "H169 1.55, O74 1.86, Cu89 2.38, Cu57 2.65, Cu66 2.73, Cu65 2.78, Cu90 2.78", "Cu89": "H169 1.58, O76 1.89, Cu81 2.38, Cu57 2.68, Cu65 2.74, Cu84 2.78", "O129": "H170 1.02, C128 1.32", "O133": "C131 1.26", "H169": "Cu81 1.55, Cu89 1.58", "H170": "O129 1.02"}, "bader_charges_e": {"Cu81": 0.41, "Cu89": 0.51, "O129": -1.21, "O133": -1.22, "H169": -0.3, "H170": 0.65}, "gap_eV": {"r²SCAN+rVV10": 1.13, "HSE06-D3(BJ)": 2.25}, "dipole_e_Å": 0.98, "other_bonds_since_the_reactants": "Cu81–Cu89 and Cu89–H169 formed"}, {"state": "the surface after the step", "is": "a minimum", "lengths_Å": {"H169–Cu81": 1.57}, "bonded_neighbours_Å": {"Cu81": "H169 1.57, O74 1.87, Cu89 2.36, Cu65 2.70, Cu57 2.71", "Cu89": "H169 1.57, O76 1.87, Cu81 2.36, Cu57 2.71, Cu65 2.74", "H169": "Cu89 1.57, Cu81 1.57"}, "bader_charges_e": {"Cu81": 0.4, "Cu89": 0.43, "H169": -0.3}, "gap_eV": {"r²SCAN+rVV10": 1.09, "HSE06-D3(BJ)": 2.26}, "band_edges_from_the_vacuum_eV": {"r²SCAN+rVV10": {"highest_filled": -3.35, "lowest_empty": -2.26}, "HSE06-D3(BJ)": {"highest_filled": -4.02, "lowest_empty": -1.77}}, "dipole_e_Å": 0.63, "other_bonds_since_the_reactants": "Cu81–Cu89 and Cu89–H169 formed"}, {"state": "the leaving gas", "is": "a molecule of C₅H₈O₂", "lengths_Å": {"H170–O129": 1.04}, "bonded_neighbours_Å": {"O129": "H170 1.04, C128 1.31", "O133": "C131 1.25", "H170": "O129 1.04"}, "bader_charges_e": {"O129": -1.2, "O133": -1.2, "H170": 0.65}, "homo_lumo_gap_eV": {"r²SCAN+rVV10": 4.02, "HSE06-D3(BJ)": 4.88}}], "vibrations_at_its_top": {"method": "r²SCAN+rVV10, harmonic, with imaginary wavenumbers written as negative", "moving_atoms": "C5H10O2", "zero_point_energy_less_the_reactants_eV": 0.09, "wavenumbers_per_cm": [3534, 3182, 3125, 3116, 3083, 3065, 3018, 2979, 1960, 1634, 1558, 1536, 1469, 1461, 1460, 1458, 1373, 1373, 1361, 1287, 1216, 1139, 1047, 1042, 1032, 1025, 1022, 957, 939, 841, 775, 712, 653, 651, 562, 542, 472, 401, 366, 287, 213, 175, 165, 140, 116, 111, 100, 87, 70, 57, -742]}, "positions_Å": {"the saddle": "Cu57 4.44 5.97 11.79; O74 3.00 9.15 12.87; O76 2.95 2.93 12.85; Cu81 3.21 7.52 13.71; Cu83 3.04 1.38 13.84; Cu88 -0.09 4.35 14.06; Cu89 2.68 3.89 14.37; Cu90 6.01 7.50 13.73; C127 2.56 8.09 18.78; C128 2.67 7.08 17.67; O129 2.45 7.56 16.50; C130 3.03 5.76 17.97; C131 3.02 4.68 17.08; C132 3.60 3.36 17.46; O133 2.50 4.81 15.92; H134 1.56 8.54 18.74; H135 3.28 8.89 18.60; H136 2.72 7.65 19.76; H137 3.33 5.56 18.99; H138 3.91 3.32 18.50; H139 2.88 2.56 17.26; H140 4.46 3.16 16.81; H169 3.46 6.43 14.73; H170 2.96 6.95 15.40", "the surface after the step": "Cu57 4.47 5.94 11.80; Cu65 1.46 5.97 11.84; O74 3.03 8.87 13.02; O76 2.95 3.07 13.02; Cu81 2.99 7.14 13.73; Cu89 3.01 4.78 13.76; H169 3.05 5.97 14.78"}}], "rates": {"about": "Rates are by transition-state theory, from each named method's energies on r²SCAN+rVV10's structures, with a value for each temperature. The spread is the range of the methods' logarithms. rev-vdW-DF2 and optB88-vdW are close kin, so their agreement shows little. Gases are ideal, with their translation, rigid rotation, symmetry number and spin. Calculated vibrations are r²SCAN+rVV10's harmonic ones, of the whole molecule and of the surface's light atoms that it engages. A small imaginary one counts as real, and any under 50 cm⁻¹ is raised to that. Every site is taken to cover 0.2 nm², to match the calculated one, to ignore its neighbours and to trap each molecule that strikes it while it's empty. Desorption follows from that by detailed balance. “At once” marks a constant over kT/h, about 10¹³ s⁻¹, where this theory fails and no spread is given. A reaction's rate is how fast an unreacted site is converted for good, if that were its only reaction. A layer's group that leaves as a molecule counts as lost only once it's in the gas. The rate includes the wait for a molecule, so it can't exceed the collisions, and methods that all reach that limit may still differ on the barrier. Tunnelling, other conformers and a weakly bound molecule's free gliding are left out, so the spread isn't the whole error. These are single steps on an ideal face, and not rates of growth.", "celsius": [150, 250, 350, 450], "gas_pressure_Pa": 10, "log10_collisions_with_a_site_per_second": [5.3, 5.2, 5.2, 5.1], "the_whole_molecule": {"vibrations": "calculated", "entropy_of_adsorption_J_per_mol_K_at_250_C_and_1_bar": -61, "desorption": {"log10_prefactor_per_second_at_250_C": 12.2, "log10_rate_constant_per_second": {"r²SCAN+rVV10": [12.8, 12.7, 12.6, 12.5], "rev-vdW-DF2": [12.7, 12.6, 12.5, 12.4], "optB88-vdW": [12.4, 12.4, 12.3, 12.3], "HSE06-D3(BJ)": [12.5, 12.5, 12.4, 12.3], "spread": [0.4, 0.3, 0.3, 0.2]}}, "log10_share_of_sites_taken_if_it_did_not_react": {"r²SCAN+rVV10": [-7.5, -7.5, -7.4, -7.4], "rev-vdW-DF2": [-7.4, -7.4, -7.3, -7.3], "optB88-vdW": [-7.2, -7.2, -7.2, -7.1], "HSE06-D3(BJ)": [-7.3, -7.3, -7.2, -7.2], "spread": [0.3, 0.3, 0.2, 0.3]}}, "reactions": [{"equation": "C₅H₇O₂* + H₂ → Hacac + H*", "vibrations": "calculated", "over_its_transition_state_from_the_bound_molecule": {"log10_prefactor_per_second_at_250_C": 10.1, "arrhenius_activation_energy_eV_at_250_C": {"r²SCAN+rVV10": 0.98, "rev-vdW-DF2": 0.93, "optB88-vdW": 1.01, "HSE06-D3(BJ)": 0.97}, "log10_rate_constant_per_second": {"r²SCAN+rVV10": [-1.6, 0.6, 2.1, 3.2], "rev-vdW-DF2": [-1.0, 1.1, 2.5, 3.6], "optB88-vdW": [-1.9, 0.4, 1.9, 3.0], "HSE06-D3(BJ)": [-1.5, 0.8, 2.2, 3.3], "spread": [0.9, 0.7, 0.6, 0.6]}}, "log10_reverse_rate_constant_per_second": {"r²SCAN+rVV10": [0.1, 2.6, 4.2, 5.4], "rev-vdW-DF2": [1.6, 3.8, 5.2, 6.3], "optB88-vdW": [2.0, 4.1, 5.5, 6.5], "HSE06-D3(BJ)": [1.1, 3.3, 4.8, 6.0], "spread": [1.9, 1.5, 1.3, 1.1]}, "desorption_of_its_by_product": {"log10_prefactor_per_second_at_250_C": 17.7, "arrhenius_activation_energy_eV_at_250_C": {"r²SCAN+rVV10": 0.55, "optB88-vdW": 0.64, "HSE06-D3(BJ)": 0.52}, "log10_rate_constant_per_second": {"r²SCAN+rVV10": [11.1, 12.4, "at once", "at once"], "rev-vdW-DF2": ["at once", "at once", "at once", "at once"], "optB88-vdW": [10.0, 11.5, 12.5, 13.2], "HSE06-D3(BJ)": [11.4, 12.6, "at once", "at once"]}}, "log10_chance_that_a_colliding_molecule_reacts_before_it_leaves": {"r²SCAN+rVV10": [-14.4, -12.1, -10.5, -9.3], "rev-vdW-DF2": [-13.7, -11.5, -10.0, -8.9], "optB88-vdW": [-14.3, -12.0, -10.4, -9.2], "HSE06-D3(BJ)": [-14.0, -11.7, -10.2, -9.0], "spread": [0.7, 0.6, 0.5, 0.4]}, "log10_rate_per_site_per_second": {"r²SCAN+rVV10": [-9.2, -6.9, -5.3, -4.2], "rev-vdW-DF2": [-8.5, -6.3, -4.8, -3.7], "optB88-vdW": [-9.1, -6.8, -5.2, -4.1], "HSE06-D3(BJ)": [-8.7, -6.5, -5.0, -3.9], "spread": [0.7, 0.6, 0.5, 0.5]}}]}, "run_times": ["r²SCAN+rVV10 relaxation, with the learned potential PET-MAD choosing the steps, 6 runs (155 to 170 atoms): 78 to 618 s each on 16 vCPUs (AMD EPYC, Intel Xeon).", "r²SCAN+rVV10 single point, with a search for lower electronic states, 9 runs (155 to 170 atoms): 240 to 749 s each on 16 vCPUs (AMD EPYC, Intel Xeon).", "r²SCAN+rVV10 relaxation of a molecule in the DFT code, with the learned potential PET-MAD choosing the steps, 2 runs (2 to 15 atoms): 13 to 38 s each on 8 vCPUs (AMD EPYC).", "r²SCAN+rVV10 single point of a molecule in the DFT code, with a search for lower electronic states, 2 runs (2 to 15 atoms): 18 to 43 s each on 8 vCPUs (AMD EPYC).", "search for the step's paths with the learned potential PET-MAD and D3(BJ) (170 atoms): 5,374 s on 32 vCPUs (AMD EPYC).", "r²SCAN+rVV10 search for saddles and their ends in the DFT code, with the learned potential PET-MAD choosing the steps (170 atoms): 3,762 s on 16 vCPUs (AMD EPYC).", "anneals by molecular dynamics, and relaxations with a learned potential, and not DFT (155 atoms): 39 s on one shared H100.", "rev-vdW-DF2 single point of a molecule in the DFT code, with a search for lower electronic states, 2 runs (2 to 15 atoms): 10 to 29 s each on 8 vCPUs (AMD EPYC).", "optB88-vdW single point of a molecule in the DFT code, with a search for lower electronic states, 2 runs (2 to 15 atoms): 10 to 24 s each on 8 vCPUs (AMD EPYC).", "HSE06-D3(BJ) single point of a molecule in the DFT code, with a search for lower electronic states, 2 runs (2 to 15 atoms): 9 to 40 s each on 8 vCPUs (AMD EPYC).", "rev-vdW-DF2 single point, with a search for lower electronic states (168 atoms): 71 s on 16 vCPUs (AMD EPYC).", "optB88-vdW single point, with a search for lower electronic states (168 atoms): 107 s on 16 vCPUs (AMD EPYC).", "HSE06-D3(BJ) single point, with a search for lower electronic states (168 atoms): 24 s on one H200.", "rev-vdW-DF2 single points on 4 structures in the DFT code, with a search for lower electronic states (170 atoms): 403 s on 16 vCPUs (AMD EPYC).", "optB88-vdW single points on 4 structures in the DFT code, with a search for lower electronic states (170 atoms): 338 s on 16 vCPUs (AMD EPYC).", "HSE06-D3(BJ) single points on 4 structures in the DFT code, with a search for lower electronic states (170 atoms): 91 s on one H200.", "r²SCAN+rVV10 force constants by finite differences in the DFT code, 11 runs (155 to 170 atoms): 92 to 1,217 s each on 16 vCPUs (AMD EPYC).", "r²SCAN+rVV10 force constants by finite differences in the DFT code, 2 runs (2 to 15 atoms): 25 to 1,298 s each on 8 vCPUs (AMD EPYC, Intel Xeon)."]}